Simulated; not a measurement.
{"material": "amorphous Hf₇₀Ba₁₈Ti₁₂ oxide", "nominal_atomic_percent": {"Ba": 6.38, "Hf": 24.82, "O": 64.54, "Ti": 4.26}, "how_its_cells_were_made": "The learned potential PET-MAD-S 1.6 cooled 6 melts of about 100 atoms (starting temperature 4300 to 4500 K) at 95 to 99 K/ps, with its pressure corrected to DFT's, to 45% of their starting temperature, and then to 300 K in a few ps. VASP, in r²SCAN+rVV10 without spin, then relaxed each glass's atoms and volume at 0 K. Springs kept the hot anions from pairing. So fast a quench leaves more disorder than a real glass has, and the composition may really crystallise or unmix.", "cell": "Number 4 of 6. One cell's values scatter about the glass's.", "atoms_in_the_cell": {"Ba": 6, "Hf": 25, "O": 64, "Ti": 4}, "structure": {"method": "A learned potential's quench, last relaxed in r²SCAN+rVV10 by our DFT code.", "cubic_cell_side_angstrom": 11.048, "positions_angstrom": {"Ba": [[0.61, 9.67, 7.84], [5.25, 7.5, 1.74], [2.5, 1.58, 9.13], [7.95, 4.73, 0.87], [9.09, 8.04, 4.7], [2.96, 6.87, 5.98]], "Hf": [[5.4, 1.23, 1.0], [6.83, 2.08, 9.38], [10.74, 0.87, 0.32], [9.13, 7.42, 9.33], [8.1, 0.12, 2.18], [4.25, 10.65, 5.88], [5.45, 6.6, 8.84], [1.08, 3.87, 0.28], [6.56, 1.49, 4.81], [9.83, 2.17, 8.35], [1.92, 7.3, 10.31], [0.69, 4.97, 8.14], [7.88, 4.76, 7.53], [1.57, 2.48, 5.72], [4.13, 4.46, 10.37], [4.35, 9.62, 9.2], [4.83, 3.68, 6.64], [7.71, 10.65, 7.33], [1.52, 9.5, 4.11], [7.36, 9.78, 10.42], [3.72, 4.37, 3.01], [10.05, 8.6, 1.19], [0.7, 6.27, 2.58], [9.84, 0.71, 5.26], [9.97, 4.48, 5.09]], "O": [[7.49, 6.27, 8.86], [9.94, 5.92, 8.19], [7.19, 1.84, 0.27], [10.86, 6.05, 4.35], [3.99, 10.93, 0.01], [6.1, 5.64, 6.72], [3.76, 6.62, 10.2], [10.93, 0.77, 9.42], [8.19, 0.27, 4.2], [0.58, 10.17, 0.75], [0.13, 1.4, 6.83], [2.41, 9.29, 9.84], [1.03, 5.96, 0.47], [4.36, 4.86, 5.02], [6.54, 7.07, 4.13], [3.45, 9.15, 4.84], [5.8, 8.45, 10.14], [8.35, 0.79, 8.92], [8.38, 3.41, 9.28], [8.73, 9.28, 2.53], [6.1, 10.91, 9.08], [11.05, 10.71, 4.21], [2.9, 3.02, 7.04], [3.09, 4.28, 1.02], [0.57, 8.33, 2.71], [9.87, 6.69, 1.73], [10.18, 3.07, 0.67], [8.32, 9.06, 8.6], [4.54, 8.11, 7.87], [6.23, 10.29, 6.08], [0.91, 8.48, 5.63], [2.79, 8.34, 1.11], [0.82, 4.42, 6.22], [3.44, 10.66, 7.72], [2.68, 6.07, 3.15], [1.46, 1.85, 0.46], [9.86, 1.16, 2.24], [6.44, 10.41, 1.09], [5.84, 5.39, 10.68], [9.42, 10.13, 6.44], [8.28, 8.0, 0.01], [8.1, 1.37, 6.42], [2.55, 10.79, 2.52], [6.55, 3.43, 5.08], [6.42, 3.32, 7.85], [0.04, 3.43, 9.29], [8.3, 5.5, 5.56], [4.15, 2.24, 2.19], [10.77, 2.56, 4.5], [2.18, 4.33, 9.64], [9.5, 3.61, 6.9], [0.71, 4.12, 2.38], [6.65, 1.52, 2.7], [4.9, 2.48, 10.31], [2.62, 2.91, 4.05], [9.04, 3.99, 3.24], [4.37, 4.91, 8.34], [4.82, 0.43, 4.01], [5.01, 1.64, 6.21], [5.61, 4.98, 2.79], [9.06, 10.56, 0.31], [10.83, 8.06, 10.21], [2.41, 0.59, 5.15], [1.55, 6.75, 8.4]], "Ti": [[2.46, 10.01, 0.76], [3.27, 1.16, 3.44], [10.32, 2.96, 2.58], [6.31, 5.45, 4.69]]}}, "density": {"method": "The volume that VASP's r²SCAN+rVV10 gave after the learned potential's quench.", "known_error": "It was 4% from the measured density (root mean square) in 45 oxide glasses and dense films.", "g_per_cm3": 8.01}, "thermal_conductivity": {"method": "Calculated by the harmonic theory of Allen and Feldman, in r²SCAN+rVV10 without spin, by our plane-wave PAW DFT code. That relaxed the cell's atoms again at its volume, to 0.003 eV/Å, and found its force constants by perturbation theory, at 500 eV and Γ. They were interpolated to 4×4×4 wavevectors, with the long-ranged forces of the Born charges. A mode's diffusivity sums its couplings to the others by the heat flux, and we gave that sum's delta function a Gaussian's standard deviation of 1.1 meV, which is four spacings of the lower half of the modes. The modes have Bose–Einstein statistics, and the structure is frozen at every temperature. Anharmonicity, the long free paths of sound waves, any electrons' heat and a film's interfaces are left out.", "known_error": "It usually reads low, and it failed its check on films. For about 55 bulk oxide glasses at room temperature, it gave a median 0.8 of the measured value, and 0.65 to 1.1 for eight in ten. About a quarter of those were measured as diffusivities, which we multiplied by our own heat capacities. For 19 oxide and nitride films the median was 0.8 too, but that range was 0.5 to 1.6, and it predicted the changes between one laboratory's films no better than assuming none. In–Zn and In–Ga–Zn oxides read 0.45 to 0.75, and no oxide of Hf or Zr could be checked. Other temperatures are nearly unchecked, and the cold values can be much lower still, as Si₃N₄'s was at 100 K.", "at_300_k_w_per_m_k": 0.715, "along_x_y_and_z_at_300_k_w_per_m_k": [0.73, 0.699, 0.716], "by_temperature_w_per_m_k": {"100 K": 0.366, "150 K": 0.493, "200 K": 0.591, "250 K": 0.663, "300 K": 0.715, "400 K": 0.781, "500 K": 0.817, "600 K": 0.839}}, "dielectric_response": {"method": "Perturbation theory in r²SCAN+rVV10 by our DFT code, on a shifted 2×2×2 mesh, with the ions' part from the harmonic modes at Γ. One soft mode can dominate that part in a cell.", "known_error": "These weren't themselves checked against measurements. In 356 oxide cells both constants were a median 2% above those of a method in VASP, whose static constant erred by about 25% against measured oxides. That one was 1.6 to 1.8 times too high for five of nine films with much La or Zr, and only 0.4 to 0.6 of the four highest measured constants, those of Nb₂O₅, SrTa₂O₆, LaLuO₃ and a bismuth borate.", "electronic_dielectric_constant": 4.16, "static_dielectric_constant": 23.9, "mean_born_charges_e": {"Ba": 2.83, "Hf": 4.87, "O": -2.44, "Ti": 4.35}}, "run_times": ["r²SCAN+rVV10 relaxation, perturbation theory with a field and Allen–Feldman sums in our DFT code (99 atoms): 880 s on 16 vCPUs (AMD EPYC)."]}